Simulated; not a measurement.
{"formula": "Ba3ZnSb2O9", "space_group": "P6_3/mmc", "property": "pair of antisites", "of": {"defect": "Sb and Zn on each other's sites", "charge": 0}, "method": {"name": "r²SCAN supercell, relaxed in a fixed cell", "program": "dft", "known_error": "It wasn't checked against measurement; in our tests larger cells changed it by up to 0.52 eV, and may change it by more where the two atoms aren't neighbours or leave their sites."}, "notes": ["Two nearby atoms of unlike elements, from among Ba, Sb and Zn, were exchanged in a supercell of 90 atoms that repeats every 10.2 Å, and all atoms were relaxed in the fixed cell.", "Only the neutral defect was calculated, though in a crystal with a gap a charged one may cost less.", "An element's sites are numbered in the order in which the structure lists them.", "The values leave out spin–orbit coupling.", "The remaining notes are on the crystal's structure and ground state.", "The gap in r²SCAN is typically 20 to 30% too narrow, by our tests."], "values": {"energy_to_exchange_two_nearby_atoms_eV": 1.55}, "structure": {"cell": {"a": 5.865, "c": 14.493}, "sites": [["Ba", "2b", 0, 0, 0.25], ["Ba", "4f", "1/3", "2/3", 0.088], ["Zn", "2a", 0, 0, 0], ["Sb", "4f", "1/3", "2/3", 0.6516], ["O", "6h", 0.5185, 0.037, 0.25], ["O", "12k", 0.1693, 0.3386, 0.5841]], "relaxed_in": "r²SCAN", "starting_structure": "a measured one from the Crystallography Open Database"}, "ground_state": {"method": "r²SCAN", "program": "dft", "energy_above_hull_meV_per_atom": 0, "magnetic_order": "none"}, "notes_on_the_results": {"notes": ["The cheapest pair is Sb–Zn (4.04 Å), whose exchange takes 1.55 eV.", "The mean distance to the atoms that were nearest to each site goes from 2.00 to 2.14 Å with Zn on Sb's site (6 O, which end at 1.98 to 2.25 Å) and from 2.11 to 1.99 Å with Sb on Zn's site (6 O).", "The crystal's gap in r²SCAN is 3.08 eV, and the swap leaves 6.0 electrons in it, about 0.4 eV above the valence band, and 2.0 electrons in it, about 0.8 eV above the valence band. Further filled levels lie up to about 0.3 eV above the valence band.", "A learned potential (PET-OMat) gave DFT its first guess, and found no other low minimum by pushing the atoms around this pair, leaving aside any in which it goes back. Further pairs were relaxed only with that potential, which puts Ba2–Zn (3.62 Å), Ba1–Zn (3.62 Å), Ba1–Sb (3.67 Å) and 2 more higher, though it can misrank them."]}, "run_times": {"this_property": ["The learned potential PET-OMat, relaxations of a supercell with an antisite pair (90 atoms, 6 defect positions): 2.2 min on 16 vCPUs (AMD EPYC).", "r²SCAN relaxation in a fixed cell, 2 runs (90 atoms, 2×2×2 k-mesh): 25 s (6 steps) and 62 s (10 steps) on 16 vCPUs (AMD EPYC).", "r²SCAN single point, 3 runs (90 atoms): from 38 s (2×2×2 k-mesh, spin-polarised) to 44 s (18 k-points) on 16 vCPUs (AMD EPYC), summing to 2.1 min.", "r²SCAN single point, 2 runs (30 atoms): 16 s (24 k-points) and 21 s (54 k-points) on 4 vCPUs (AMD EPYC).", "Together these used 95 vCPU-minutes.", "Its runs, timed or not, include those on the perfect crystal."]}}